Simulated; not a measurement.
{"formula": "C4H7N8NaO3", "space_group": "P-1", "property": "large polarons", "method": {"name": "r²SCAN+rVV10, by Fröhlich's model and Feynman's solution of it, from the band masses, the Born charges and the vibrations at Γ, with the response to a field in r²SCAN", "program": "dft", "known_error": "In our tests on six simple semiconductors and halides, the electrons' coupling lay within 20% of the value that follows from measurements in five (listed by Devreese, arXiv:cond-mat/0004497) and was half of it in CuCl (whose measured phonon we took from memory), and holes, edges of d or f bands and compounds of Pb, Bi or Po weren't tested."}, "notes": ["Masses are in electron masses, at the polar phonons' energy from each band edge, and α is the Fröhlich coupling. The model leaves out short-range forces, which can trap a carrier whatever its α.", "Here k is in the reciprocal vectors of the cell that is given.", "The remaining notes are on the crystal's structure and ground state.", "The gap in r²SCAN+rVV10 is typically 20 to 30% too narrow, by our tests."], "caution": "The crystal's structure or ground state is in some doubt; see the notes after the results.", "values": {"electron_frohlich_coupling": 6.05, "electron_polaron_binding_meV": null, "electron_polaron_mass_m_e": null, "hole_frohlich_coupling": 7.9, "hole_polaron_binding_meV": null, "hole_polaron_mass_m_e": null, "mean_longitudinal_polar_phonon_meV": 50}, "structure": {"cell": {"a": 6.288, "b": 7.208, "c": 10.419, "alpha": 109.17, "beta": 101.6, "gamma": 94.66}, "sites": [["Na", "2i", 0.0627, 0.1878, 0.438], ["C", "2i", 0.1807, 0.7347, 0.8356], ["C", "2i", 0.1904, 0.9535, 0.8798], ["C", "2i", 0.2152, 0.6046, 0.9089], ["C", "2i", 0.2837, 0.6306, 0.055], ["O", "2i", 0.1288, 0.0288, 0.7886], ["O", "2i", 0.2497, 0.9505, 0.5161], ["O", "2i", 0.3859, 0.2798, 0.3811], ["N", "2i", 0.1106, 0.4353, 0.681], ["N", "2i", 0.1176, 0.6225, 0.6969], ["N", "2i", 0.168, 0.4224, 0.8081], ["N", "2i", 0.2625, 0.0605, 0.0144], ["N", "2i", 0.2888, 0.4797, 0.1035], ["N", "2i", 0.3512, 0.805, 0.1599], ["N", "2i", 0.3607, 0.5642, 0.241], ["N", "2i", 0.398, 0.759, 0.2747], ["H", "2i", 0.1654, 0.2811, 0.8162], ["H", "2i", 0.2648, 0.2114, 0.0447], ["H", "2i", 0.3096, 0.892, 0.4347], ["H", "2i", 0.3091, -0.0032, 0.0881], ["H", "2i", 0.3938, 0.391, 0.3472], ["H", "2i", 0.3689, 0.0471, 0.5878], ["H", "2i", 0.5355, 0.2569, 0.4044]], "relaxed_in": "r²SCAN+rVV10", "starting_structure": "a measured one from the Crystallography Open Database"}, "ground_state": {"method": "r²SCAN+rVV10", "program": "dft", "energy_above_hull_meV_per_atom": 183, "magnetic_order": "none"}, "notes_on_the_results": {"notes": ["ε∞ is 2.67 and ε₀ is 4.41, and 1/ε∞ − 1/ε₀, as a mean over directions, is 0.147. The longitudinal polar modes that screen most lie between 11 and 199 meV. One mean stands for them only roughly.", "Electrons, at the zone-boundary point k = (0.5, 0.5, −0.5): the conductivity mass is 3.2, and α uses ⟨√m⟩² = 4.4. Summed over the polar modes, α is 6.05, and with a mean phonon of 47 meV the length √(ħ/2mω) is 4.3 Å. The polaron is bound by 317 meV, and its mass is 44. With the band's anisotropy, the coupling adds to the polaron's mass, to first order, as α = 8.71 would in a round band. By direction and band, the masses run from about 1.1 to 20 or more, so one mass stands for them only roughly. The polaron's binding and mass count as no value, since so strongly coupled a carrier may well trap itself and hop, which a large polaron's model doesn't describe.", "Holes, at Γ: the conductivity mass is 8.9, and α uses ⟨√m⟩² = 8.6. Summed over the polar modes, α is 7.90, and with a mean phonon of 51 meV the length √(ħ/2mω) is 3.0 Å. The polaron is bound by 482 meV, and its mass is 400. With the band's anisotropy, the coupling adds to the polaron's mass, to first order, as α = 10.44 would in a round band. By direction and band, the masses run from about 3.1 to 24 or more, so one mass stands for them only roughly. The polaron's binding and mass count as no value, since so strongly coupled a carrier may well trap itself and hop, which a large polaron's model doesn't describe. Many carriers would lie further from the edge than the band was followed, so the conductivity mass and the polaron's mass are rough.", "Each band within 0.12 eV of an edge is calculated out to 0.4 Å⁻¹ from it, and interpolated smoothly between the calculated directions. The conductivity mass is from the carriers' mean squared speed in those bands, by Boltzmann's weights. Their kT is set to two fifths of the phonons' energy, so that a parabolic band's current would be carried at that energy.", "For the coupling and the range of masses, a band is taken as a parabola in each direction, which understates α and the polaron's mass where it flattens further out. Where it doesn't reach the phonons' energy, the parabola is fitted where it comes nearest to that, and is rough. In the coupling, a split-off band counts by its Boltzmann factor at 300 K, or is left out if it's over 0.04 eV away and flat in some direction. A polaron's mass is the conductivity mass times the factor that Feynman's whole solution gives for the ellipsoid that best fits its band.", "The remaining notes are on the crystal's structure and ground state.", "The crystal's relaxation moved far from the starting structure.", "Its volume ends 9% smaller and its cell's a ends 7% shorter than in the measured structure from which it began. The calculation leaves out thermal and zero-point expansion."]}, "run_times": {"this_property": ["r²SCAN+rVV10 finite-difference Γ-point phonons with their ground state (46 atoms, 24 k-points): 18 min on 16 vCPUs (Intel Xeon).", "r²SCAN DFPT permittivity and Born charges with their ground state (46 atoms, 24 k-points, further k-points of its own for the field's response): 32 s on 16 vCPUs (Intel Xeon).", "r²SCAN+rVV10 single point with band energies, 2 runs (46 atoms, 24 k-points, bands at 189 k-points): 30 to 33 s each on 16 vCPUs (Intel Xeon).", "Together these used 5.3 vCPU-hours."]}}